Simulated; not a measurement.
{"formula": "Ni6B2As", "space_group": "Immm", "property": "relaxed structure and formation energy", "method": {"name": "r²SCAN", "program": "dft", "known_error": "On alloys and other crystals with few anions or none in our tests, it missed measured formation enthalpies by 0.05 eV per atom and volumes by 1.5% on average. Its competing phases and elements may have used any of our builds. Put on one zero, their energies agreed within 0.13 meV per atom in nine of ten, but about one magnetic run in fifty ended in another state."}, "notes": ["A learned potential took the relaxation's first steps, and DFT finished it. No distortion of lower symmetry was looked for, except any that an order of spins or orbitals brings, so the crystal may be unstable against one.", "The hull is built from a list of measured and predicted phases of these elements, in the same method. Most of those were relaxed by a learned potential and then loosely by DFT, which in a few left the potential's cell as it was.", "In our tests the cohesive energies of 22 transition metals missed by 0.4 eV per atom on average, and a compound carries its elements' errors in proportion.", "The states at the Fermi level are averaged over about 0.1 eV.", "A label such as Ni1 counts that element's sites, in the structure's order.", "Our list of phases has no other structure of this formula, so none was compared."], "structure": {"cell": {"a": 6.681, "b": 6.89, "c": 7.605}, "sites": [["Ni", "8l", 0, 0.2992, 0.239], ["Ni", "8m", 0.1869, 0, 0.172], ["Ni", "8n", 0.2956, 0.3131, 0], ["B", "4g", 0, 0.146, 0], ["B", "4i", 0, 0, 0.3797], ["As", "2b", 0, 0.5, 0.5], ["As", "2d", 0.5, 0, 0.5]], "relaxed_in": "r²SCAN", "before_relaxation": {"source": "a calculated one from the Alexandria database", "space_group": "Immm", "cell": {"a": 6.77, "b": 6.965, "c": 7.664}, "sites": [["Ni", "8l", 0, 0.2992, 0.2392], ["Ni", "8m", 0.1865, 0, 0.1728], ["Ni", "8n", 0.2952, 0.3135, 0], ["B", "4g", 0, 0.1445, 0], ["B", "4i", 0, 0, 0.3808], ["As", "2b", 0, 0.5, 0.5], ["As", "2d", 0.5, 0, 0.5]]}}, "values": {"formation_energy_eV_per_atom": -0.199, "energy_above_hull_meV_per_atom": 82, "cohesive_energy_eV_per_atom": 5.0, "band_gap_eV": 0.0, "states_at_fermi_level_per_eV_per_atom": 0.54, "unenhanced_sommerfeld_coefficient_mJ_per_K2_per_mol_of_atoms": 1.26, "density_g_per_cm3": 8.51, "volume_Å3_per_atom": 9.72, "magnetic_order": "none", "dimensions_of_bonding": 3, "is_polar": false, "nearest_neighbours_Å": {"B–B": 1.83, "Ni–B": 2.01, "Ni–As": 2.28}, "neighbours": {"Ni1": "2 B at 2.10 and 2.32 Å, 2 As at 2.28 and 2.42 Å and 9 Ni at 2.46 to 2.77 Å", "Ni2": "3 B (1 at 2.01 and 2 at 2.07 Å), 8 Ni at 2.46 to 2.63 Å and 1 As at 2.47 Å [1 more As at 3.26 Å]", "Ni3": "3 B (2 at 2.09 and 1 at 2.29 Å), 2 As at 2.36 and 2.55 Å and 10 Ni at 2.53 to 2.81 Å", "B1": "1 B at 2.01 Å, 8 Ni (4 at 2.07, 2 at 2.10 and 2 at 2.29 Å) and 1 As at 2.44 Å", "B2": "1 B at 1.83 Å and 8 Ni (2 at 2.01, 4 at 2.09 and 2 at 2.32 Å)", "As1": "12 Ni (4 at 2.42, 4 at 2.47 and 4 at 2.55 Å) [AsNi₁₂ icosahedron]", "As2": "8 Ni (4 at 2.28 and 4 at 2.36 Å) and 2 B at 2.44 Å"}, "lowest_mixture_of_other_formulas": [{"formula": "Ni2B", "space_group": "I4/mcm", "share_of_atoms": 0.458, "formation_energy_eV_per_atom": -0.288, "structure_is_from": "the Materials Project"}, {"formula": "Ni3B", "space_group": "Pnma", "share_of_atoms": 0.278, "formation_energy_eV_per_atom": -0.241, "structure_is_from": "the Materials Project"}, {"formula": "Ni11As8", "space_group": "P4_12_12", "share_of_atoms": 0.264, "formation_energy_eV_per_atom": -0.309, "structure_is_from": "the Materials Project"}], "energy_above_that_mixture_meV_per_atom": 82}, "notes_on_the_results": {"notes": ["The formation energy is relative to ferromagnetic fcc Ni, α-rhombohedral B and black As (not its usual form).", "No lower state came from starting with parallel or opposed spins."]}, "run_times": {"relaxation_and_ground_state": ["The learned potential PET-OMat, first guess at the structure, which DFT may not use (18 atoms): 7 s on 4 vCPUs (AMD EPYC).", "r²SCAN single point, 2 runs (18 atoms): 28 s (192 k-points, light settings) and 36 s (4×4×4 k-mesh, spin-polarised) on 4 vCPUs (Intel Xeon).", "r²SCAN single point, 9 runs: from 10 s (18 atoms, 192 k-points, spin-polarised, light settings) to 48 s (36 atoms, 96 k-points, spin-polarised, light settings) on 16 vCPUs (Intel Xeon), summing to 3.7 min.", "r²SCAN relaxation (18 atoms, 6×6×6 k-mesh, 6 steps): 36 s on 16 vCPUs (Intel Xeon).", "r²SCAN single point with band energies (18 atoms, 256 k-points, bands at 244 k-points): 34 s on 16 vCPUs (Intel Xeon).", "Together these used 82 vCPU-minutes."]}}